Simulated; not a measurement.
{"property": "capture of carriers at a defect's level", "host": "wurtzite ZnO", "formula": "ZnO", "space_group": "P6_3mc", "defect": "Na on a site of Zn next to a vacancy of Zn", "symbol": "Na_Zn–v_Zn", "level": "(0/-1)", "series": ["Capture at the levels of Na_Zn–v_Zn in wurtzite ZnO", "Capture at the (0/-1) level of Na_Zn in wurtzite ZnO, alone and with a neighbouring defect", "Capture at the (0/-1) level of v_Zn in wurtzite ZnO, alone and with a neighbouring defect"], "method": "Every value is calculated by DFT, and not measured, in our plane-wave PAW DFT code. Each is under its method's name: the screened hybrid HSE06; DD-r²SCAN, which is r²SCAN with a share of 1/ε∞ = 0.229 of unscreened exact exchange; the middle-range hybrid HISS; or plain r²SCAN, whose gap is too narrow. The cell has 140 sites, on r²SCAN's lattice, with one mean-value k-point and smooth cutoffs centred on 510 eV (HSE06 and HISS) and 540 eV (DD-r²SCAN and r²SCAN). Each charge's start came from a search of many sites, shapes and spins in r²SCAN and HSE06, on an earlier build. HSE06 relaxed those starts. To find two states that a downhill path joins, one charge's structure is then given the other charge and relaxed. Each method relaxed both states at those spins, and followed each along the line through the minima, with closed shells kept unpolarised. Lower electronic states were searched for at both minima's structures, and not at the other points. The points take a looser SCF tolerance than the default, which moved a test's energy by under 0.2 meV. Where the carrier leaves its orbital on the defect, the difference of the two curves is extended as a straight line. Levels have Kumagai and Oba's correction (Phys. Rev. B 89, 195205), and count from that method's own band edges. The ions beyond the cell are added, as a second vibration that a point charge displaces, to the relaxation energies, Huang–Rhys factors, light, barriers and cross-sections. Cross-sections follow Alkauskas, Yan and Van de Walle (Phys. Rev. B 90, 075202), on each method's anharmonic curves. All take HSE06's electron–phonon coupling with the bands within 26 meV of the edge, uncorrected for the cell's charge, and a point charge's Sommerfeld factor at HSE06's harmonic mean mass. That analysis is by our own code. There is no spin–orbit coupling, dispersion term, vibrational entropy or narrowing of the gap by vibrations.", "lab_check": {"result": "This kind missed most of the marks that were set before it was compared with measurements. Only its levels passed. The figures are HSE06's, mostly for Si, Ge and GaN, and no gate oxide or silicon nitride was checked.", "levels": "Passed in HSE06 and DD-r²SCAN, and missed in the other two. 55 of 57 were found, and missed by 0.13 eV on average (10% of the gap), and by up to 0.67. DD-r²SCAN's missed by 0.13, HISS's by 0.18 and r²SCAN's by 0.28. Differences within a host missed by 0.14 eV, which is 90% of their mean size, though those over 0.2 eV had the right sign in 93% of pairs. The only three in oxides (Ga₂O₃ and ZnO) were all about 0.4 eV too shallow (34 to 71% of their depth). HSE06's gaps of GaN and AlN are 8% too narrow, and the other hybrids' 5 to 16% too wide. Oxides' gaps may be further off.", "relaxation_energies": "Missed. 20 were too large by 0.17 eV on average (53% of the measured mean), as an offset and not a factor, and the other hybrids' were larger still. In GaN about 0.07 eV of that comes from how the measured ones are defined. Changes within a host were good to 28%, and those over 0.1 eV had the right sign in 96% of pairs. Ten phonon energies were 37% too low, largely as they leave out the ions beyond the cell.", "light": "Missed. All 16 energies were too low, by 0.45 eV on average (17%; DD-r²SCAN's missed by 12% and HISS's by 11%) and by up to 1.3 in ZnO, though changes over 0.2 eV within a host all had the right sign. Ten widths in GaN were within 11% on average, but their order was unreliable.", "cross_sections": "Missed badly. 30 of 44 got a value. The 16 that release under three times their relaxation energy were off by a median factor of 10, and by up to 10⁵. The other 14 were off by a median factor of about 6,000, and by up to 10¹⁰ or more, nearly all too low, as were all 7 at attractive centres.", "barriers": "Missed. The cross-sections' own had a value for only 11, which missed by 0.02 eV on average, or as much as their size. Of the 16 classical barriers on the curves, 8 were under 0.1 eV, and the rest were 0.12 to 2.3 eV. So a high barrier or a small cross-section here doesn't show that the real capture is slow."}, "known_error": "A random sample, of 69 levels of 25 defects, was repeated in HSE06 in a cell about twice as large, at one k-point. In gaps over 2 eV the levels moved by 0.3% of the gap on average, the relaxation energies by 1.5% of their mean and the barriers by 5% of theirs. In narrower gaps those were 1.3%, 7% and 27%, the last mostly in a few cases. Cross-sections typically moved under twofold, but at worst by over 10⁵ (in Ge). By the later, fuller set of those repeats, about one in nine distances between the minima, and one in seven Huang–Rhys factors, moved by 10% or more. Searching 26 crossings in all coordinates changed their barriers by about 20% of their mean, and lowered 5 by over 0.1 eV. In a small cell, VASP's HSE06 repeated 172 sums of the two relaxation energies to 0.3% of their mean in the wider gaps, and to 0.5% in the narrower. In one more it ended in another electronic state, and was 55% higher. A barrier that rests on an extended curve is rough. Searching 61 defects again, with three times the random moves, found a lower state at 7 of their 183 stable charges (4%).", "definitions": "Q is the mass-weighted distance along the straight line from the higher charge's minimum (x = 0) to the lower's (x = 1). A charge's relaxation energy is its energy at the other's structure above its own minimum. Its phonon energy is from the cell's curvature along Q about that minimum, and its Huang–Rhys factor counts the phonons in its relaxation. A barrier on the curves is the least classical energy at which the two states meet, with the carrier at its band's edge. Tunnelling or a crossing off the line can make a real activation energy far lower, and a repulsive centre's field adds to it. Marcus's is (released − λ)²/4λ, for the mean relaxation energy λ, where the two are within twofold. A capture is inverted if it releases more than the final charge's relaxation energy. Light's energies are vertical ones, between the level and that band's edge. They're given where they lie in the gap and both charges keep the carrier on the defect, and don't show that it glows. A width is at half height, for a Gaussian. It takes one vibration along the line for all those in the cell, and so is narrower than they would give wherever soft and stiff ones both take part. A cross-section is for direct capture by many phonons alone, into one final structure, and is the coefficient over √(3kT/m), with the density-of-states mass. It leaves out capture through excited or hydrogen-like states, other vibrations, Auger capture and light, so a real one can be far larger. The carrier is taken to be in its band, though many oxides trap holes by themselves. A host's atom between the sites, with an empty site beside it, has sometimes just swung aside by about 1 Å, with its bonds whole. A small v is a vacancy.", "notes_with_values_in_HSE06_unless_they_name_another_method": ["Some of these results are doubtful; see the notes after them."], "band_gap_eV": {"HSE06": 2.54, "DD-r²SCAN": 3.35, "HISS": 3.46, "r²SCAN": 1.26}, "level_above_valence_band_eV": {"HSE06": 1.24, "DD-r²SCAN": 1.66, "HISS": 1.68, "r²SCAN": 0.27}, "distance_between_the_minima_u½Å": {"HSE06": 3.79, "DD-r²SCAN": 3.8, "HISS": 3.76, "r²SCAN": 3.49}, "longest_move_of_an_atom_Å": {"HSE06": 0.22, "DD-r²SCAN": 0.22, "HISS": 0.22, "r²SCAN": 0.2}, "part_of_each_relaxation_energy_from_ions_beyond_the_cell_eV": 0.21, "states": [{"charge": 0, "net_spin_μB": 1, "structure_in_HSE06": "One O lies between the sites, with 1 O at 1.30 Å and 2 Zn at 2.23 to 2.25 Å. One Na lies 0.31 Å from a 4-fold site of Zn, with 4 O at 2.17 to 2.65 Å. A 4-fold site of Zn is empty, 1.59 Å from the O and 2.93 Å from the Na. A 4-fold site of O is empty, 1.08 Å from the O and 4.68 Å from the Na. The two empty sites are 1.97 Å apart. Those two atoms are 3.81 Å apart.", "relaxation_is_a_rough_one_from_an_extended_curve_in": "HSE06 and r²SCAN", "relaxation_energy_eV": {"HSE06": 1.29, "DD-r²SCAN": 1.16, "HISS": 1.56, "r²SCAN": 0.57}, "phonon_energy_meV": {"HSE06": 28, "DD-r²SCAN": 29, "HISS": 30, "r²SCAN": 22}, "Huang_Rhys_factor": {"HSE06": 42.0, "DD-r²SCAN": 36.0, "HISS": 48.0, "r²SCAN": 20.0}}, {"charge": -1, "net_spin_μB": 0, "structure_in_HSE06": "One Na lies 0.42 Å from a 4-fold site of Zn, with 4 O at 2.19 to 2.49 Å. A 4-fold site of Zn is empty, 2.82 Å from the Na. Of the host's other atoms, these have drawn together: O–O from 3.24 to 1.47 Å. Of the host's other atoms, these have drawn apart: Zn–O from 1.97 to 3.25 Å.", "relaxation_energy_eV": {"HSE06": 1.6, "DD-r²SCAN": 1.66, "HISS": 1.74, "r²SCAN": 1.31}, "phonon_energy_meV": {"HSE06": 29, "DD-r²SCAN": 30, "HISS": 31, "r²SCAN": 28}, "Huang_Rhys_factor": {"HSE06": 50.0, "DD-r²SCAN": 52.0, "HISS": 52.0, "r²SCAN": 43.0}}], "electron_capture": {"reaction": "Na_Zn–v_Zn(0) + e⁻ → Na_Zn–v_Zn(-1)", "centre": "neutral", "energy_released_eV": {"HSE06": 1.3, "DD-r²SCAN": 1.69, "HISS": 1.78, "r²SCAN": 0.99}, "barrier_on_the_curves_eV": {"HSE06": 0.01, "DD-r²SCAN": 0.0, "HISS": 0.0, "r²SCAN": 0.01}, "Marcus's_barrier_eV": {"HSE06": 0.0, "DD-r²SCAN": 0.01, "HISS": 0.0}, "absorbed_light_that_frees_the_carrier_eV": {"DD-r²SCAN": 2.85, "HISS": 3.34}, "no_cross_section": "No usable electron–phonon coupling was obtained."}, "hole_capture": {"reaction": "Na_Zn–v_Zn(-1) + h⁺ → Na_Zn–v_Zn(0)", "centre": "attractive", "energy_released_eV": {"HSE06": 1.24, "DD-r²SCAN": 1.66, "HISS": 1.68, "r²SCAN": 0.27}, "barrier_rests_on_an_extended_curve_in": "HSE06, DD-r²SCAN, HISS and r²SCAN", "barrier_on_the_curves_eV": {"HSE06": 0.0, "DD-r²SCAN": 0.01, "HISS": 0.0, "r²SCAN": 0.04}, "Marcus's_barrier_eV": {"HSE06": 0.01, "DD-r²SCAN": 0.01, "HISS": 0.0}, "emitted_light_eV": {"DD-r²SCAN": 0.5, "HISS": 0.12}, "absorbed_light_that_frees_the_carrier_eV": {"DD-r²SCAN": 3.33, "HISS": 3.42}, "doubts_on_the_cross_section": "A value over 2.5e-14 cm² passes what s-wave scattering allows at 300 K, so it only shows that the capture is very fast.", "direct_multiphonon_cross_section_at_300_K_cm²": {"HSE06": 4e-14, "DD-r²SCAN": 3e-14, "HISS": 3.5e-14, "r²SCAN": 8.6e-15}, "its_range_among_the_hybrids_in_decades": 0.1, "in_HSE06": {"coupling_eV_per_u½Å": 0.0081, "coupling_taken_at": "Na_Zn–v_Zn(0)", "Sommerfeld_factor_at_300_K": 15.0, "coefficient_at_300_K_cm³_per_s": 3.6e-07, "cross_section_cm²": {"150 K": 9.5e-14, "450 K": 2.3e-14}, "its_activation_energy_near_300_K_eV": -0.03}}, "agreement_between_methods": {"the_level_lies": {"in the gap's lower half": "HSE06, DD-r²SCAN, HISS and r²SCAN"}, "the_lower_barrier_on_the_curves_is": {"neither, within 0.05 eV or both too high": "HSE06, DD-r²SCAN, HISS and r²SCAN"}, "the_electron's_capture_is": {"not inverted": "HSE06 and r²SCAN", "inverted": "DD-r²SCAN and HISS"}, "the_hole's_capture_is": {"not inverted": "HSE06 and r²SCAN", "inverted": "DD-r²SCAN and HISS"}, "range_of_λ_among_the_hybrids_as_percent_of_its_mean": 16}, "atoms_in_HSE06": {"orbital_that_takes_the_carrier": "By Löwdin's projections at x = 0.5 and one k-point, which can make like atoms differ, it has 46% on O1 (mostly p) and 41% on O2 (mostly p), and 1% on the half of the atoms that is furthest from the defect.", "bonds_and_near_distances_that_change_most_Å_from_0_to_-1": ["Zn5–O2 2.274 → 2.045", "Zn2–O1 2.246 → 2.028", "O1–Zn1 2.230 → 2.024", "O2–Zn4 2.215 → 2.028", "O2–O1 1.303 → 1.471", "O2–Na1 2.653 → 2.485", "O4–O3 3.464 → 3.604", "O2–O4 3.290 → 3.398", "O1–O4 3.251 → 3.343"], "shortest_distances_between_a_vacancy's_neighbours_Å": ["O–O 1.30 → 1.47 (3.24 in the perfect crystal)", "O–O 3.27 → 3.32 (3.24 in the perfect crystal)", "O–O 3.25 → 3.34 (3.21 in the perfect crystal)", "O–O 3.29 → 3.36 (3.24 in the perfect crystal)", "O–O 3.29 → 3.40 (3.21 in the perfect crystal)", "O–O 3.46 → 3.60 (3.21 in the perfect crystal)"], "columns": "atom | place at x = 0, in Å from the defect's middle | move to x = 1, in Å | moments at x = 0 and 1, in μB | Bader charges likewise", "nearest_atoms": ["Na1 | 0.92 -2.65 0.33 | -0.06 0.10 0.01 | 0.01 0.00 | 0.87 0.87", "O1 | 0.20 1.01 -0.45 | -0.08 0.07 0.04 | 0.48 0.00 | -0.37 -0.69", "O2 | 0.86 -0.11 -0.47 | 0.02 -0.07 0.02 | 0.45 0.00 | -0.41 -0.72", "O3 | -2.27 -1.12 -0.31 | -0.06 -0.04 -0.01 | 0.00 0.00 | -1.29 -1.29", "O4 | -0.54 -0.10 2.51 | -0.01 -0.02 0.12 | 0.00 0.00 | -1.29 -1.29", "O5 | -0.71 -3.92 -0.31 | 0.00 0.00 0.01 | 0.00 0.00 | -1.33 -1.33", "O6 | 1.05 -2.89 2.50 | 0.00 0.00 0.01 | 0.00 0.00 | -1.33 -1.33", "Zn1 | 1.29 2.72 0.47 | -0.10 -0.12 -0.09 | 0.01 0.00 | 1.30 1.30", "Zn2 | -0.54 1.67 -2.47 | 0.06 -0.03 0.20 | 0.01 0.00 | 1.30 1.30", "O7 | 2.72 -3.84 -0.29 | -0.03 0.02 0.02 | 0.00 0.00 | -1.33 -1.33", "Zn3 | -2.52 2.84 0.54 | 0.05 -0.04 -0.02 | 0.00 0.00 | 1.26 1.27", "Zn4 | 2.85 0.07 0.48 | -0.14 -0.02 -0.09 | 0.01 0.00 | 1.29 1.30", "Zn5 | 1.01 -1.02 -2.55 | 0.00 0.08 0.20 | 0.01 0.00 | 1.30 1.30"]}, "curves_in_HSE06": {"columns": "x | Q in u½Å | the cell's energy in eV above its own minimum, of Na_Zn–v_Zn(0) | of Na_Zn–v_Zn(-1). Brackets mark a point that the curve leaves out, as one charge's electrons are changing their state there or before it, and a dash one that wasn't obtained.", "points": ["-1.25 | -4.72 | 2.634 | –", "-0.95 | -3.59 | 1.426 | (4.545)", "-0.64 | -2.44 | 0.621 | (3.466)", "-0.33 | -1.26 | 0.156 | 2.422", "0.00 | 0.00 | 0.000 | 1.389", "0.25 | 0.95 | 0.081 | 0.788", "0.50 | 1.89 | 0.312 | 0.355", "0.75 | 2.84 | 0.656 | 0.090", "1.00 | 3.79 | (0.845) | 0.000", "1.31 | 4.98 | (1.022) | 0.148", "1.63 | 6.16 | (1.507) | 0.613", "1.94 | 7.33 | (2.323) | 1.416", "2.25 | 8.51 | (3.532) | 2.619"]}, "host_crystal": {"primitive_cell_Å": ["3.2354 0.0000 0.0000", "-1.6177 2.8020 0.0000", "0.0000 0.0000 5.2115"], "supercell_matrix": [[2, 4, -1], [1, -3, -1], [-4, -3, -1]], "nearest_image_Å": 12.4, "means_over_directions_in_r²SCAN": {"optical_permittivity": 4.36, "static_permittivity": 9.08, "mean_longitudinal_optical_phonon_meV": 70}, "masses_of_one_band_and_valley_in_HSE06": {"electron": {"density_of_states": 0.25, "harmonic_mean": 0.25}, "hole": {"density_of_states": 1.7, "harmonic_mean": 0.7}}}, "notes_on_the_results": {"notes_with_values_in_HSE06_unless_they_name_another_method": ["In r²SCAN the search's lowest Na_Zn–v_Zn(0) had a net spin of 3 μB, but that method's values here are at HSE06's spin.", "Na_Zn–v_Zn(-1) is never the lowest charge (a negative U), by at least 0.01 eV: 0 and -2 are equal at 1.23 eV from the valence band's edge.", "In r²SCAN the search's lowest Na_Zn–v_Zn(-1) had a net spin of 2 μB, but that method's values here are at HSE06's spin.", "In DD-r²SCAN the carrier changes its orbital on the defect between the minima. The curves keep to one orbital, so barriers beyond that change are less sure."]}, "run_times": ["HSE06 relaxation and search for lower electronic states in our DFT code, 3 runs (139 atoms): 20 to 27 s each on one H100.", "HSE06 in our DFT code: both charges' relaxations, the points of both curves, and the searches for lower electronic states (139 atoms): 212 s on one H100.", "HSE06 relaxation of the perfect supercell, and band edges in the primitive cell, in our DFT code (140 atoms): 13 s on one H200.", "HSE06 electron–phonon couplings with the band edges in our DFT code (139 atoms): 104 s on one H100.", "DD-r²SCAN in our DFT code: both charges' relaxations, the points of both curves, and the searches for lower electronic states (139 atoms): 230 s on one H100.", "DD-r²SCAN relaxation of the perfect supercell, and band edges in the primitive cell, in our DFT code (140 atoms): 17 s on one H200.", "HISS in our DFT code: both charges' relaxations, the points of both curves, and the searches for lower electronic states (139 atoms): 288 s on one H100.", "HISS relaxation of the perfect supercell, and band edges in the primitive cell, in our DFT code (140 atoms): 26 s on one H200.", "r²SCAN in our DFT code: both charges' relaxations, the points of both curves, and the searches for lower electronic states (139 atoms): 871 s on 32 vCPUs (AMD EPYC 9755).", "r²SCAN relaxation of the perfect supercell, and band edges in the primitive cell, in our DFT code (140 atoms): 12 s on 32 vCPUs (AMD EPYC)."]}